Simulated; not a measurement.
{"formula": "Ba4Nb2O9", "space_group": "P6_3/m", "property": "core-level binding energy in X-ray photoemission", "of": {"line": "Nb 3d5/2"}, "method": {"name": "HSE06 without the valence electrons' spin–orbit coupling, with a core electron taken out of one atom in a supercell of 90 atoms, and the valence electrons relaxed (ΔSCF)", "program": "dft", "known_error": "In our tests without moments, this calculation in HSE06 put 15 measured lines of elements past Ti too low by 0.4 to 2.8 eV, so only differences between one element's crystals should be set against measurements."}, "notes": ["The hole leaves the supercell charged. The DFT code adds 0.41 eV for its periodic images, with the electrons' permittivity of 3.5 to 3.9 that it gives in r²SCAN.", "Counted from the valence band's top, an energy tells as much of that top as of the atom's charge, and a spectrum that is counted from the Fermi level would lie higher.", "The energies are the calculation's own, with no measured line to set their scale. In the supercell, the DFT code's search for a lower state of the electrons was off. Satellites, vibrations and surfaces are left out.", "The remaining notes are on the crystal's structure and ground state.", "In a wide-gap oxide of Ti, V, Nb, Ta, Mo or W, the gap in r²SCAN is typically 0 to 15% below the measured edge of absorption, by our tests."], "values": {"binding_energy_from_the_valence_band_top_eV": 202.72, "counted_from": "the valence band's top"}, "structure": {"cell": {"a": 6.089, "c": 16.547}, "sites": [["Ba", "2a", 0, 0, 0.25], ["Ba", "2b", 0, 0, 0], ["Ba", "4f", "1/3", "2/3", 0.1351], ["Nb", "4f", "1/3", "2/3", 0.6591], ["O", "6h", 0.4733, 0.0431, 0.25], ["O", "12i", 0.1101, 0.3553, 0.6088]], "relaxed_in": "r²SCAN", "starting_structure": "a calculated one from the Materials Project"}, "ground_state": {"method": "r²SCAN", "program": "dft", "energy_above_hull_meV_per_atom": 0, "magnetic_order": "none"}, "notes_on_the_results": {"notes": ["The same calculation in plain r²SCAN gives 204.54 eV. Part of that difference is the core's own, and alike in all of the element's crystals."]}, "run_times": {"this_property": ["HSE06 single point (30 atoms, 12 k-points): 24 s on 16 vCPUs (AMD EPYC).", "r²SCAN DFPT permittivity and Born charges with their ground state (30 atoms, 32 k-points, 32-point k-mesh for the density and further k-points of its own for the field's response): 25 s on 16 vCPUs (AMD EPYC).", "pydefect, image-charge correction: 2 s on 4 vCPUs (AMD EPYC).", "HSE06 ΔSCF core-level binding energy from a ground state and a spin-polarised core-hole run (90 atoms, 4 k-points): 33 min on 32 vCPUs (AMD EPYC).", "r²SCAN single point (30 atoms, 12 k-points): 11 s on 4 vCPUs (AMD EPYC).", "r²SCAN ΔSCF core-level binding energy from a ground state and a spin-polarised core-hole run (90 atoms, 4 k-points): 73 s on 16 vCPUs (AMD EPYC).", "Together these used 18 vCPU-hours."]}}